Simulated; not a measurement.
{"formula": "Zn2Ti3O8", "space_group": "P4_332", "property": "Seebeck coefficient against doping and temperature", "of": {"carriers": "electrons"}, "method": {"name": "Boltzmann equation at a constant relaxation time, on r²SCAN's bands with spin–orbit coupling", "program": "The DFT code and BoltzTraP2 26.3.1", "known_error": "In our only tests with gaps over 1 eV in r²SCAN, on three oxides and TiCoSb, whose gaps reach 2.2 eV, it fell short of all 14 measured coefficients, typically by a third. Our checks add no k-points between the lines that a note describes, so a value can occasionally be off by several times what they show, above all where many bands cross near an edge, as in a supercell."}, "notes": ["Each mass is that of one parabolic band with as many electrons and the same conductivity or Seebeck coefficient.", "While one sign of carrier conducts, the coefficient depends on how the relaxation time changes with energy, and not on its length. The second set of values has scattering in proportion to the density of states, which in doped crystals missed measurements by more, nearly always falling short, and sometimes had the wrong sign.", "The highest power factor is sought among the dopings of 10¹⁷ to 10²¹ per cm³ that give the coefficient the carriers' own sign, and leave the Fermi level within 0.5 eV of the gap.", "Doping only moves the Fermi level in the static crystal's bands, which is crude at 10²¹ per cm³. Phonon drag and polarons are left out, and whether the crystal can be so doped or so heated isn't calculated.", "The remaining notes are on the crystal's structure and ground state.", "In a wide-gap oxide of Ti, V, Nb, Ta, Mo or W, the gap in r²SCAN is typically 0 to 15% below the measured edge of absorption, by our tests."], "caution": "The crystal's structure or ground state is in some doubt; see the notes after the results.", "structure": {"cell": {"a": 8.375}, "sites": [["Zn", "8c", 0.2565, 0.2565, 0.2565], ["Ti", "12d", 0.125, 0.3628, 0.8872], ["O", "8c", 0.3916, 0.3916, 0.3916], ["O", "24e", 0.1071, 0.1397, 0.3911]], "relaxed_in": "r²SCAN", "starting_structure": "a calculated one from the Open Quantum Materials Database"}, "values": {"net_doping_per_cm3": [1e+18, 1e+19, 1e+20, 1e+21], "seebeck_coefficient_microvolt_per_K": {"300 K": [-482, -288, -118, -32], "600 K": [-578, -381, -194, -61], "900 K": [-637, -439, -247, -89]}, "seebeck_coefficient_with_scattering_by_density_of_states_microvolt_per_K": {"300 K": [-430, -236, -74, null], "600 K": [-517, -320, -134, 0], "900 K": [-571, -373, -181, -19]}, "conductivity_over_relaxation_time_1e18_per_ohm_m_s": {"300 K": [0.028, 0.28, 2.6, 16], "600 K": [0.024, 0.24, 2.3, 15], "900 K": [0.02, 0.2, 1.9, 12]}, "fermi_level_above_the_conduction_band_bottom_eV": {"300 K": [-0.08, -0.02, 0.07, 0.29], "600 K": [-0.22, -0.1, 0.04, 0.27], "900 K": [-0.39, -0.21, -0.02, 0.23]}, "conductivity_mass_in_electron_masses": {"300 K": [1.0, 1.0, 1.1, 1.7], "600 K": [1.2, 1.2, 1.2, 1.9], "900 K": [1.4, 1.4, 1.5, 2.3]}, "seebeck_mass_in_electron_masses": {"300 K": [0.92, 0.92, 0.95, 1.1], "600 K": [0.96, 0.96, 0.98, 1.0], "900 K": [1.0, 1.0, 1.0, 1.0]}, "highest_power_factor_over_relaxation_time_1e10_W_per_m_K2_s": {"300 K": 3.6, "600 K": 9.1, "900 K": 14}, "doping_at_that_power_factor_per_cm3": {"300 K": 7e+19, "600 K": 2e+20, "900 K": 3e+20}, "seebeck_coefficient_at_that_power_factor_microvolt_per_K": {"300 K": -137, "600 K": -148, "900 K": -166}, "gap_of_these_bands_eV": 3.13}, "ground_state": {"method": "r²SCAN", "program": "dft", "energy_above_hull_meV_per_atom": 0, "magnetic_order": "none"}, "notes_on_the_results": {"notes": ["The bands have a gap of 3.13 eV, against a gap of 3.13 eV without spin–orbit coupling.", "Within 0.3 eV of their bottom, the conduction bands have minima at Γ (one valley).", "The sums count the calculated bands' states within 1.2 eV of the band edges, with BoltzTraP2's limit on the Fermi function's argument (fd._FD_XMAX) set to 60. For the second set, our script finds the mean squared velocity at each energy in bins of 0.005 meV, on up to eight randomly shifted k-meshes.", "BoltzTraP2 interpolated the bands from 113 k-points that symmetry leaves distinct, and misses further points near the edges by about 1 meV. The crystal's lattice planes lie up to 8.4 Å apart, so each k-point near a band edge was put on a line of 20 across the zone, at right angles to those planes. As a check, the sums were repeated with lines of half as many, with other random shifts. That changes the given tables of Seebeck coefficients and conductivities by 5% or less, with a coefficient's size taken as at least 86 μV/K and at most 500. Any that it changes by over 5%, or doesn't give, is null, as is an axis's coefficient wherever its conductivity is. So is any mass or power factor that rests on one, or itself changes by over 10%, or whose best doping isn't settled.", "The remaining notes are on the crystal's structure and ground state.", "Learned potentials relaxed some other structures of this formula and put them higher, and DFT didn't calculate them, so one may still be lower."]}, "run_times": {"this_property": ["r²SCAN+SOC single point with band energies, 2 runs (52 atoms, 3×3×3 k-mesh): 56 s (bands at 10 k-points) and 2.5 min (bands at 37 k-points) on 16 vCPUs (AMD EPYC).", "r²SCAN+SOC single point with band energies, 2 runs (52 atoms, 3×3×3 k-mesh, bands at 48 k-points): 6.2 to 6.9 min each on 16 vCPUs (Intel Xeon).", "BoltzTraP2, band interpolation and Boltzmann transport, 2 runs (52 atoms, 118 bands): 73 s (48 irreducible k-points) and 90 s (113 irreducible k-points) on 4 vCPUs (Intel Xeon).", "BoltzTraP2, band interpolation and search for valleys (52 atoms, 118 bands, 23 irreducible k-points): 2 s on 4 vCPUs (Intel Xeon).", "Together these used 4.6 vCPU-hours."]}}